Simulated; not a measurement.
{"formula": "Sc2Rh3Au3", "space_group": "Pmmm", "property": "Mössbauer parameters", "of": {"nucleus": "197Au"}, "method": {"name": "r²SCAN", "program": "dft", "known_error": "Those of linear gold(I) were 11 to 38% too small, and those of square-planar gold(III) up to 1.9 mm/s off, most of all where the measured one is near zero."}, "notes": ["Spin–orbit coupling is left out, which can move the gradients at and beside Au. In our tests it moved some heavy elements' by next to nothing, and Bi's in Bi₂Se₃ by over half.", "Where the asymmetry is near 1, the signs and Vzz's axis say little.", "The line was fitted to shifts from −1.47 to +2.45 mm/s, so one outside that range may be further off."], "values": {"sites": {"Au1": {"isomer_shift_mm_per_s": null, "quadrupole_splitting_mm_per_s": -1.53, "Vzz_1e21_V_per_m2": -12.8, "asymmetry": 0.9, "Vzz_axis": "along a"}, "Au2": {"isomer_shift_mm_per_s": null, "quadrupole_splitting_mm_per_s": -1.1, "Vzz_1e21_V_per_m2": -9.81, "asymmetry": 0.6, "Vzz_axis": "along c"}}}, "structure": {"cell": {"a": 4.043, "b": 4.091, "c": 7.784}, "sites": [["Sc", "2q", 0, 0, 0.2365], ["Rh", "1b", 0.5, 0, 0], ["Rh", "1d", 0.5, 0, 0.5], ["Rh", "1e", 0, 0.5, 0], ["Au", "1g", 0, 0.5, 0.5], ["Au", "2t", 0.5, 0.5, 0.2452]], "relaxed_in": "r²SCAN", "starting_structure": "a calculated one from the Alexandria database"}, "ground_state": {"method": "r²SCAN", "program": "dft", "energy_above_hull_meV_per_atom": 0, "magnetic_order": "none"}, "notes_on_the_results": {"notes": ["The parameters are for atoms at rest. Velocities are for the γ ray of 77.3 keV. The splitting has the sign of eQVzz, for the ground level's tabulated quadrupole moment Q of +547 mb (Stone, IAEA, INDC(NDS)-0833, 2021). A site's number counts its element's sites in the structure's order.", "At Au1 the isomer shift comes out as +2.77 mm/s.", "At Au2 the isomer shift comes out as +3.21 mm/s.", "By Löwdin's projections in the DFT code, Au1's d orbitals hold 9.63 electrons, and dxy + dx²−y² − (dxz + dyz)/2 − dz² is −0.01, with z along the axis of Vzz; Au2's d orbitals hold 9.59 electrons, and dxy + dx²−y² − (dxz + dyz)/2 − dz² is −0.01, with z along the axis of Vzz. These counts move charge from anions to cations, so they compare only between sites with like neighbours, and to about 0.03 electron. A positive imbalance makes Vzz more positive, but uneven p orbitals, which aren't counted, often outweigh it.", "The isomer shift is against a source in Pt, from the density at the nucleus by a straight line that is fitted to the measured shifts of 12 sites. It misses those by nearly a fifth of their range, so the shift isn't given as a value."]}, "run_times": {"this_property": ["r²SCAN single point with electric field gradients (8 atoms, 3,060 k-points): 2.8 min on 4 vCPUs (Intel Xeon).", "r²SCAN single point with electric field gradients on a coarser k-mesh as a check (8 atoms, 1,452 k-points): 42 s on 4 vCPUs (Intel Xeon).", "r²SCAN single point (8 atoms, 700 k-points): 34 s on 4 vCPUs (AMD EPYC).", "Together these used 16 vCPU-minutes."]}}